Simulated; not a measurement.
{"formula": "TiNb(PO4)3", "space_group": "R3c", "property": "large polarons", "method": {"name": "r²SCAN, by Fröhlich's model and Feynman's solution of it, from the band masses, the Born charges and the vibrations at Γ", "program": "dft", "known_error": "In our tests on six simple semiconductors and halides, the electrons' coupling lay within 20% of the value that follows from measurements in five (listed by Devreese, arXiv:cond-mat/0004497) and was half of it in CuCl (whose measured phonon we took from memory), and holes, edges of d or f bands and compounds of Pb, Bi or Po weren't tested."}, "notes": ["Masses are in electron masses, at the polar phonons' energy from each band edge, and α is the Fröhlich coupling. The model leaves out short-range forces, which can trap a carrier whatever its α.", "Here k is in the reciprocal vectors of the cell that is given.", "The remaining notes are on the crystal's structure and ground state.", "In a wide-gap oxide of Ti, V, Nb, Ta, Mo or W, the gap in r²SCAN is typically 0 to 15% below the measured edge of absorption, by our tests."], "values": {"electron_frohlich_coupling": null, "electron_polaron_binding_meV": null, "electron_polaron_mass_m_e": null, "hole_frohlich_coupling": 6.16, "hole_polaron_binding_meV": null, "hole_polaron_mass_m_e": null, "mean_longitudinal_polar_phonon_meV": 95}, "structure": {"cell": {"a": 8.625, "c": 22.028}, "sites": [["Ti", "6a", 0, 0, 0.0001], ["Nb", "6a", 0, 0, 0.2186], ["P", "18b", 0.0078, 0.2852, 0.1079], ["O", "18b", 0.0283, 0.2015, 0.7666], ["O", "18b", 0.0336, 0.1981, 0.0522], ["O", "18b", 0.1647, 0.4705, 0.8313], ["O", "18b", 0.1697, 0.4694, 0.1175]], "relaxed_in": "r²SCAN", "starting_structure": "a calculated one from the Materials Project"}, "ground_state": {"method": "r²SCAN", "program": "dft", "energy_above_hull_meV_per_atom": 0, "magnetic_order": "none"}, "notes_on_the_results": {"notes": ["ε∞ is 3.51 and ε₀ is 12.6, and 1/ε∞ − 1/ε₀, as a mean over directions, is 0.206. The longitudinal polar modes that screen most lie between 58 and 155 meV.", "Electrons, at a point near k = (0.27, 0, 0.27): the conductivity mass is 9.5, and α uses ⟨√m⟩² = 8.0. Summed over the polar modes, α is 7.19, and with a mean phonon of 95 meV the length √(ħ/2mω) is 2.2 Å. The polaron is bound by 795 meV, and its mass is 160. By direction and band, the masses run from about 2.8 to 19 or more, so one mass stands for them only roughly. The polaron's binding and mass are unsure, since so strongly coupled a carrier may well trap itself and hop, which a large polaron's model doesn't describe. None of these numbers for the electrons counts as a value, since in some directions their band turns back short of the energy at which its mass is fitted, so that the fitted masses jump from one direction to the next, and since in r²SCAN another valley at a point near k = (0, 0, 0.93), or a flat stretch of the band, lies within 0.05 eV of their edge, and the model leaves that out.", "Holes, at Γ: the conductivity mass is 6.7, and α uses ⟨√m⟩² = 5.9. Summed over the polar modes, α is 6.16, and with a mean phonon of 95 meV the length √(ħ/2mω) is 2.6 Å. The polaron is bound by 656 meV, and its mass is 51. By direction and band, the masses run from about 4.1 to 15 or more, so one mass stands for them only roughly. The polaron's binding and mass count as no value, since so strongly coupled a carrier may well trap itself and hop, which a large polaron's model doesn't describe. Many carriers would lie further from the edge than the band was followed, so the conductivity mass and the polaron's mass are rough.", "Each band within 0.12 eV of an edge is calculated out to 0.4 Å⁻¹ from it, and interpolated smoothly between the calculated directions. The conductivity mass is from the carriers' mean squared speed in those bands, by Boltzmann's weights. Their kT is set to two fifths of the phonons' energy, so that a parabolic band's current would be carried at that energy.", "For the coupling and the range of masses, a band is taken as a parabola in each direction, which understates α and the polaron's mass where it flattens further out. Where it doesn't reach the phonons' energy, the parabola is fitted where it comes nearest to that, and is rough. In the coupling, a split-off band counts by its Boltzmann factor at 300 K, or is left out if it's over 0.04 eV away and flat in some direction. A polaron's mass is the conductivity mass times the factor that Feynman's whole solution gives for the ellipsoid that best fits its band."]}, "run_times": {"this_property": ["r²SCAN DFPT Γ-point phonons, permittivity and Born charges with their ground state (34 atoms, 25 k-points, further k-points of its own for the field's response): 72 s on 16 vCPUs (AMD EPYC).", "r²SCAN single point with band energies, 2 runs (34 atoms, 25 k-points): 16 s (bands at 56 k-points) and 55 s (bands at 197 k-points) on 16 vCPUs (AMD EPYC).", "r²SCAN single point with band energies, 3 runs (34 atoms, 25 k-points): from 18 s (bands at 1 k-point) to 43 s (bands at 7 k-points) on 4 vCPUs, summing to 82 s.", "Together these used 44 vCPU-minutes."]}}